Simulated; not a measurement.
{"pair": "Sb–Tl", "atomic_numbers": [51, 81], "series": ["Short-range repulsion between Sb and another atom", "Short-range repulsion between Tl and another atom"], "about": "The energy of two neutral atoms as they're pushed together, over that of the separate atoms in the same method. It sets how an ion scatters and slows in plasma etching, sputtering and implantation. Each value is that of the lowest electronic state found with the nuclei at rest. A real collision can be too fast to stay in that state, and can eject electrons, and in a solid the neighbours change the last few eV.", "method": "All-electron calculations in PySCF, spin-unrestricted, with scalar relativity (spin-free X2C), Gaussian nuclei, density fitting and no spin–orbit coupling. The basis is Dyall's uncontracted all-electron triple-zeta one, to which we added even-tempered diffuse functions, and d and f functions in its gaps. It has no counterpoise correction. Of the functionals, r²SCAN is the main one, and only ωB97M-V has a term for dispersion.", "search": "At each distance r²SCAN searched the spins and the numbers of filled σ, π, δ and φ orbitals, in the like double-zeta basis, with real orbitals and the symmetry C2v. It moved one electron at a time, tried the neighbouring distances' configurations and orbitals, and tried opposite spins on the two atoms. The other methods ranked up to twelve of its configurations within 2 eV of its lowest, in that basis. Its own lowest few and each of theirs were then run in the triple-zeta basis, where each method gives its lowest. They all start from r²SCAN's orbitals, so they can miss a state that it puts higher or lacks, as where Hartree–Fock would part the two spins further, or slide into another of the same symmetry. No solution's stability was tested, so one may be a saddle point, and too high. For each free atom, up to eight within 2 eV were run in every method. A d-block atom was also run from every high-spin filling of its s and d orbitals, and of their hybrids. Under about 100 eV, Hartree–Fock then made a like search of its own for the pair, and gives the lower of its two results. MP2 and CCSD(T) weren't run on that search's states.", "correlated_methods": "CCSD(T) is unrestricted MP2 in the triple-zeta basis, plus the difference between CCSD(T) and MP2 in the double-zeta one, without its highest empty orbitals. For the pair it's the lowest over the configurations that are lowest in r²SCAN, ωB97M-V or MP2. A run with an amplitude over 0.6 has broken down, and isn't counted, for the pair or for an atom. CCSD(T) also needs the same Hartree–Fock determinant in both bases. So under 100 eV it isn't given where a jump in the difference between their MP2 correlation energies suggests otherwise, as at about 0.2% of points. MP2 and CCSD(T) correlate the outer 28 of the 132 electrons, and are given only at distances where a gap still lies between those and the rest. In MP2 tests of four heavy pairs that freeze shallow shells, that raised the repulsion by up to 4% at 20 to 110 eV, and by up to 16% at a few eV.", "formulas": "ZBL, Kr–C and Molière aren't calculations of this pair. They're the general screened Coulomb formulas that simulators of sputtering and implantation use, with the last two on Firsov's screening length, as in SDTrimSP's manual (Mutzke et al., report IPP 2019-02).", "numerical_checks": "A sample of 89 pairs was searched again, about twice as widely. Atoms with open d shells are the hardest to search, and there is one such atom in 39 of those pairs, and two in 14. Of the sample's 1845 distances, the second search was over 0.05 eV lower at 5 (at worst by 0.08 eV, for Mg–La at 2.2 Å, or 4% of its energy of 2.11 eV), and the first at 4 (at worst by 0.12 eV, for Br–Zr at 2 Å, or 7.1% of its energy of -1.67 eV). At 24 test geometries of 12 pairs, a much finer grid, exact integrals on the same density, and dropping fewer nearly dependent functions each moved r²SCAN's repulsion by at most 0.004 eV, and at most 0.7%.", "lab_check": "This sort of pair hasn't been checked against measurements, which we have only for pairs of noble gases. Pairs of noble gases missed our check against 26 curves of 14 pairs, which were fitted to the scattering of fast beams between 1954 and 1974, and mostly come from one review (Leonas, Sov. Phys. Usp. 15, 266 (1973)). At the middles of those curves, from 0.4 to 78 eV, r²SCAN's closest approach is off by a mean 5.4% (the mark was 5%, the signed mean is +3.7% and the worst 13%), CCSD(T)'s by 5.4% and the ZBL formula's by 9.7%. In its changes between pairs, of a mean 0.61 Å, r²SCAN is off by 21% (the mark was a third), with the right sign in 219 of the 222 over 0.1 Å.", "doubts": ["All the methods lack spin–orbit coupling, which is strong in Tl. In rough tests of six pairs with W, Pt, Pb or Bi (smeared r²SCAN without spin, in the double-zeta basis), it raised the repulsion by 8 to 48% at 2 to 5 eV, and moved it by up to 5% near 35 eV, and by at most 0.6% over 200 eV. So the last few eV are probably too low, and the free atom's spin needn't be the real one's."], "free_atoms_in_r²SCAN": {"Sb": {"spin": 3, "highest_filled_level_eV": -5.83}, "Tl": {"spin": 1, "highest_filled_level_eV": -2.89}}, "energies_eV": [{"distance_Å": 0.4, "r²SCAN": 8893.6, "LDA": 8870.1, "PBE0": 8887.6, "ωB97M-V": 8892.6, "Hartree–Fock": 8905.3, "ZBL": 9769.5, "Kr–C": 8424.4, "Molière": 10255.4}, {"distance_Å": 0.45, "r²SCAN": 6234.2, "LDA": 6214.4, "PBE0": 6229.8, "ωB97M-V": 6234.1, "Hartree–Fock": 6246.4, "ZBL": 6872.5, "Kr–C": 5846.1, "Molière": 7391.0}, {"distance_Å": 0.5, "r²SCAN": 4527.4, "LDA": 4510.0, "PBE0": 4524.2, "ωB97M-V": 4527.8, "Hartree–Fock": 4541.1, "ZBL": 4946.0, "Kr–C": 4149.6, "Molière": 5406.2}, {"distance_Å": 0.6, "r²SCAN": 2552.3, "LDA": 2538.5, "PBE0": 2550.7, "ωB97M-V": 2554.1, "Hartree–Fock": 2568.2, "ZBL": 2700.6, "Kr–C": 2205.2, "Molière": 2985.7}, {"distance_Å": 0.7, "r²SCAN": 1483.4, "LDA": 1472.0, "PBE0": 1482.2, "ωB97M-V": 1485.1, "Hartree–Fock": 1498.2, "ZBL": 1554.7, "Kr–C": 1235.7, "Molière": 1698.9}, {"distance_Å": 0.8, "r²SCAN": 893.5, "LDA": 884.9, "PBE0": 892.8, "ωB97M-V": 895.1, "Hartree–Fock": 904.4, "ZBL": 931.2, "Kr–C": 718.7, "Molière": 987.4}, {"distance_Å": 0.9, "r²SCAN": 560.2, "LDA": 553.4, "PBE0": 559.7, "ωB97M-V": 561.4, "Hartree–Fock": 568.8, "MP2": 563.2, "CCSD(T)": 564.7, "ZBL": 575.8, "Kr–C": 429.4, "Molière": 583.0}, {"distance_Å": 1.0, "r²SCAN": 356.4, "LDA": 350.4, "PBE0": 356.0, "ωB97M-V": 357.3, "Hartree–Fock": 364.8, "MP2": 357.5, "CCSD(T)": 359.4, "ZBL": 365.8, "Kr–C": 261.5, "Molière": 348.6}, {"distance_Å": 1.1, "r²SCAN": 227.3, "LDA": 222.5, "PBE0": 226.9, "ωB97M-V": 227.8, "Hartree–Fock": 233.4, "MP2": 227.6, "CCSD(T)": 229.0, "ZBL": 238.0, "Kr–C": 161.6, "Molière": 210.5}, {"distance_Å": 1.2, "r²SCAN": 145.6, "LDA": 141.8, "PBE0": 145.4, "ωB97M-V": 146.0, "Hartree–Fock": 150.4, "MP2": 145.4, "CCSD(T)": 146.5, "ZBL": 158.1, "Kr–C": 101.0, "Molière": 128.2}, {"distance_Å": 1.3, "r²SCAN": 93.95, "LDA": 90.8, "PBE0": 93.8, "ωB97M-V": 94.22, "Hartree–Fock": 97.85, "MP2": 93.35, "CCSD(T)": 94.39, "ZBL": 107.2, "Kr–C": 63.63, "Molière": 78.61}, {"distance_Å": 1.4, "r²SCAN": 60.95, "LDA": 58.29, "PBE0": 60.89, "ωB97M-V": 61.19, "Hartree–Fock": 64.38, "MP2": 60.22, "CCSD(T)": 61.16, "ZBL": 73.88, "Kr–C": 40.38, "Molière": 48.49}, {"distance_Å": 1.5, "r²SCAN": 39.64, "LDA": 37.31, "PBE0": 39.63, "ωB97M-V": 39.85, "Hartree–Fock": 42.79, "MP2": 38.88, "CCSD(T)": 39.74, "ZBL": 51.75, "Kr–C": 25.77, "Molière": 30.07}, {"distance_Å": 1.6, "r²SCAN": 25.7, "LDA": 23.63, "PBE0": 25.73, "ωB97M-V": 25.91, "Hartree–Fock": 28.69, "MP2": 24.98, "CCSD(T)": 25.77, "ZBL": 36.76, "Kr–C": 16.53, "Molière": 18.73}, {"distance_Å": 1.8, "r²SCAN": 10.41, "LDA": 8.693, "PBE0": 10.47, "ωB97M-V": 10.6, "Hartree–Fock": 13.18, "MP2": 9.842, "CCSD(T)": 10.48, "ZBL": 19.23, "Kr–C": 6.881, "Molière": 7.346}, {"distance_Å": 2.0, "r²SCAN": 3.717, "LDA": 2.237, "PBE0": 3.773, "ωB97M-V": 3.882, "Hartree–Fock": 6.164, "MP2": 3.291, "CCSD(T)": 3.787, "ZBL": 10.45, "Kr–C": 2.901, "Molière": 2.918}, {"distance_Å": 2.2, "r²SCAN": 0.769, "LDA": -0.4, "PBE0": 0.855, "ωB97M-V": 0.937, "Hartree–Fock": 2.56, "MP2": 0.606, "CCSD(T)": 0.958, "ZBL": 5.84, "Kr–C": 1.236, "Molière": 1.171}, {"distance_Å": 2.4, "r²SCAN": -0.732, "LDA": -1.58, "PBE0": -0.654, "ωB97M-V": -0.563, "Hartree–Fock": 0.907, "MP2": -0.524, "CCSD(T)": -0.435, "ZBL": 3.334, "Kr–C": 0.531, "Molière": 0.474}, {"distance_Å": 2.6, "r²SCAN": -1.299, "LDA": -2.048, "PBE0": -1.23, "ωB97M-V": -1.15, "Hartree–Fock": 0.053, "MP2": -1.042, "CCSD(T)": -1.017, "ZBL": 1.933, "Kr–C": 0.23, "Molière": 0.193}], "closest_approach": {"about": "The turning point of a head-on collision with that energy in the centre-of-mass frame, by interpolating each method's energies.", "values": [{"energy_eV": 1, "distance_Å": {"r²SCAN": 2.178, "LDA": 2.074, "PBE0": 2.186, "ωB97M-V": 2.194, "Hartree–Fock": 2.386, "MP2": 2.157, "CCSD(T)": 2.196, "ZBL": 2.848, "Kr–C": 2.25, "Molière": 2.235}, "formulas'_errors_in_%_of_r²SCAN's_distance": {"ZBL": 30.7, "Kr–C": 3.3, "Molière": 2.6}, "of_the_methods_but_Hartree–Fock": {"spread_in_%_of_r²SCAN's_distance": 5.6, "against_ZBL": "all stop the atoms closer together"}}, {"energy_eV": 3, "distance_Å": {"r²SCAN": 2.036, "LDA": 1.964, "PBE0": 2.04, "ωB97M-V": 2.046, "Hartree–Fock": 2.166, "MP2": 2.015, "CCSD(T)": 2.042, "ZBL": 2.438, "Kr–C": 1.992, "Molière": 1.994}, "formulas'_errors_in_%_of_r²SCAN's_distance": {"ZBL": 19.7, "Kr–C": -2.2, "Molière": -2.1}, "of_the_methods_but_Hartree–Fock": {"spread_in_%_of_r²SCAN's_distance": 4.0, "against_ZBL": "all stop the atoms closer together"}}, {"energy_eV": 10, "distance_Å": {"r²SCAN": 1.809, "LDA": 1.774, "PBE0": 1.81, "ωB97M-V": 1.813, "Hartree–Fock": 1.874, "MP2": 1.797, "CCSD(T)": 1.81, "ZBL": 2.015, "Kr–C": 1.714, "Molière": 1.734}, "formulas'_errors_in_%_of_r²SCAN's_distance": {"ZBL": 11.4, "Kr–C": -5.2, "Molière": -4.1}, "of_the_methods_but_Hartree–Fock": {"spread_in_%_of_r²SCAN's_distance": 2.1, "against_ZBL": "all stop the atoms closer together"}}, {"energy_eV": 30, "distance_Å": {"r²SCAN": 1.565, "LDA": 1.548, "PBE0": 1.565, "ωB97M-V": 1.566, "Hartree–Fock": 1.589, "MP2": 1.559, "CCSD(T)": 1.565, "ZBL": 1.661, "Kr–C": 1.466, "Molière": 1.5}, "formulas'_errors_in_%_of_r²SCAN's_distance": {"ZBL": 6.2, "Kr–C": -6.3, "Molière": -4.1}, "of_the_methods_but_Hartree–Fock": {"spread_in_%_of_r²SCAN's_distance": 1.1, "against_ZBL": "all stop the atoms closer together"}}, {"energy_eV": 100, "distance_Å": {"r²SCAN": 1.286, "LDA": 1.278, "PBE0": 1.285, "ωB97M-V": 1.286, "Hartree–Fock": 1.295, "MP2": 1.284, "CCSD(T)": 1.287, "ZBL": 1.318, "Kr–C": 1.202, "Molière": 1.251}, "formulas'_errors_in_%_of_r²SCAN's_distance": {"ZBL": 2.5, "Kr–C": -6.5, "Molière": -2.7}, "of_the_methods_but_Hartree–Fock": {"spread_in_%_of_r²SCAN's_distance": 0.7, "against_ZBL": "all stop the atoms closer together"}}, {"energy_eV": 300, "distance_Å": {"r²SCAN": 1.038, "LDA": 1.034, "PBE0": 1.038, "ωB97M-V": 1.039, "Hartree–Fock": 1.044, "MP2": 1.039, "CCSD(T)": 1.04, "ZBL": 1.045, "Kr–C": 0.972, "Molière": 1.03}, "formulas'_errors_in_%_of_r²SCAN's_distance": {"ZBL": 0.7, "Kr–C": -6.4, "Molière": -0.8}, "of_the_methods_but_Hartree–Fock": {"spread_in_%_of_r²SCAN's_distance": 0.6, "against_ZBL": "all stop the atoms closer together"}}, {"energy_eV": 1000, "distance_Å": {"r²SCAN": 0.777, "LDA": 0.775, "PBE0": 0.777, "ωB97M-V": 0.777, "Hartree–Fock": 0.779, "ZBL": 0.786, "Kr–C": 0.738, "Molière": 0.798}, "formulas'_errors_in_%_of_r²SCAN's_distance": {"ZBL": 1.1, "Kr–C": -5.0, "Molière": 2.6}, "of_the_methods_but_Hartree–Fock": {"spread_in_%_of_r²SCAN's_distance": 0.3, "against_ZBL": "all stop the atoms closer together"}}, {"energy_eV": 3000, "distance_Å": {"r²SCAN": 0.571, "LDA": 0.57, "PBE0": 0.571, "ωB97M-V": 0.571, "Hartree–Fock": 0.572, "ZBL": 0.582, "Kr–C": 0.55, "Molière": 0.599}, "formulas'_errors_in_%_of_r²SCAN's_distance": {"ZBL": 1.9, "Kr–C": -3.7, "Molière": 4.9}, "of_the_methods_but_Hartree–Fock": {"spread_in_%_of_r²SCAN's_distance": 0.2, "against_ZBL": "all stop the atoms closer together"}}]}, "momentum_transfer_cross_section": {"about": "The classical scattering integral of 1 − cos θ over the impact area, at that energy in the centre-of-mass frame, by our own quadrature. A calculated curve counts only where it's positive, so the pair's attraction is left out. The nuclear stopping is the energy that the moving atom loses to one at rest, integrated over the impact area, and so is that area times half its loss in a head-on collision. It's for the elements' mean masses, and leaves out electronic stopping.", "values": [{"energy_eV": 100, "area_Å²": {"r²SCAN": 5.87, "LDA": 5.81, "PBE0": 5.87, "ωB97M-V": 5.88, "Hartree–Fock": 5.96, "MP2": 5.85, "CCSD(T)": 5.88, "ZBL": 6.25, "Kr–C": 5.11, "Molière": 5.46}, "formulas'_errors_in_%_of_r²SCAN's_area": {"ZBL": 6.5, "Kr–C": -13.1, "Molière": -7.0}, "nuclear_stopping": {"Sb on Tl": {"energy_in_the_laboratory_eV": 160, "eV_Å²": {"r²SCAN": 439.0, "ZBL": 467.0}}, "Tl on Sb": {"energy_in_the_laboratory_eV": 268, "eV_Å²": {"r²SCAN": 736.0, "ZBL": 784.0}}}}, {"energy_eV": 300, "area_Å²": {"r²SCAN": 3.92, "LDA": 3.89, "PBE0": 3.92, "ωB97M-V": 3.92, "Hartree–Fock": 3.95, "MP2": 3.92, "CCSD(T)": 3.93, "ZBL": 4.0, "Kr–C": 3.42, "Molière": 3.78}, "formulas'_errors_in_%_of_r²SCAN's_area": {"ZBL": 1.9, "Kr–C": -12.8, "Molière": -3.5}, "nuclear_stopping": {"Sb on Tl": {"energy_in_the_laboratory_eV": 479, "eV_Å²": {"r²SCAN": 878.0, "ZBL": 895.0}}, "Tl on Sb": {"energy_in_the_laboratory_eV": 804, "eV_Å²": {"r²SCAN": 1470.0, "ZBL": 1500.0}}}}, {"energy_eV": 1000, "area_Å²": {"r²SCAN": 2.29, "LDA": 2.28, "PBE0": 2.29, "ωB97M-V": 2.3, "Hartree–Fock": 2.31, "ZBL": 2.32, "Kr–C": 2.04, "Molière": 2.35}, "formulas'_errors_in_%_of_r²SCAN's_area": {"ZBL": 1.1, "Kr–C": -11.0, "Molière": 2.5}, "nuclear_stopping": {"Sb on Tl": {"energy_in_the_laboratory_eV": 1596, "eV_Å²": {"r²SCAN": 1710.0, "ZBL": 1730.0}}, "Tl on Sb": {"energy_in_the_laboratory_eV": 2679, "eV_Å²": {"r²SCAN": 2870.0, "ZBL": 2900.0}}}}, {"energy_eV": 3000, "area_Å²": {"r²SCAN": 1.28, "LDA": 1.28, "PBE0": 1.28, "ωB97M-V": 1.28, "Hartree–Fock": 1.29, "ZBL": 1.32, "Kr–C": 1.17, "Molière": 1.39}, "formulas'_errors_in_%_of_r²SCAN's_area": {"ZBL": 2.6, "Kr–C": -8.6, "Molière": 8.2}, "nuclear_stopping": {"Sb on Tl": {"energy_in_the_laboratory_eV": 4787, "eV_Å²": {"r²SCAN": 2870.0, "ZBL": 2950.0}}, "Tl on Sb": {"energy_in_the_laboratory_eV": 8036, "eV_Å²": {"r²SCAN": 4820.0, "ZBL": 4950.0}}}}]}, "electronic_states": {"about": "In r²SCAN. The screening is the energy as a share of the bare nuclei's repulsion. The spin is the excess of electrons with one spin over those with the other, or 2S. Where S² is well over S(S + 1), the determinant mixes several spin states, and its spin needn't be the true ground state's. Other methods' spins are given where their lowest configuration's differs. A dipole is positive if the second atom's end is. The next configuration's energy is over the lowest's, and is given only where one that was run lies within 1 eV. It has to differ in its numbers of σ, π, δ or φ electrons, or of doubly filled orbitals.", "values": [{"distance_Å": 0.4, "screening": 0.0598, "electrons": "46 σ, 54 π, 24 δ, 8 φ", "spin": 2, "S²": 2.01, "highest_filled_level_eV": -4.22, "dipole_D": -2.66, "next_configuration_eV": 0.9, "starts_tried": 19}, {"distance_Å": 0.45, "screening": 0.0472, "electrons": "46 σ, 53 π, 25 δ, 8 φ", "spin": 2, "S²": 2.01, "highest_filled_level_eV": -3.43, "dipole_D": -0.01, "next_configuration_eV": 0.34, "starts_tried": 21}, {"distance_Å": 0.5, "screening": 0.0381, "electrons": "46 σ, 52 π, 26 δ, 8 φ", "spin": 0, "S²": 1.0, "highest_filled_level_eV": -3.08, "dipole_D": 2.77, "spin_in_other_methods": {"LDA": 2, "PBE0": 2, "ωB97M-V": 2, "Hartree–Fock": 2}, "next_configuration_eV": 0.16, "starts_tried": 23}, {"distance_Å": 0.6, "screening": 0.0257, "electrons": "46 σ, 54 π, 25 δ, 7 φ", "spin": 4, "S²": 6.01, "highest_filled_level_eV": -3.92, "dipole_D": -0.52, "spin_in_other_methods": {"Hartree–Fock": 6}, "starts_tried": 24}, {"distance_Å": 0.7, "screening": 0.0175, "electrons": "46 σ, 56 π, 26 δ, 4 φ", "spin": 2, "S²": 2.01, "highest_filled_level_eV": -2.63, "dipole_D": -0.86, "next_configuration_eV": 0.5, "starts_tried": 23}, {"distance_Å": 0.8, "screening": 0.012, "electrons": "47 σ, 56 π, 25 δ, 4 φ", "spin": 2, "S²": 2.01, "highest_filled_level_eV": -1.59, "dipole_D": -0.13, "next_configuration_eV": 0.2, "starts_tried": 22}, {"distance_Å": 0.9, "screening": 0.00848, "electrons": "48 σ, 56 π, 24 δ, 4 φ", "spin": 2, "S²": 2.0, "highest_filled_level_eV": -1.96, "dipole_D": -0.19, "next_configuration_eV": 0.71, "starts_tried": 15}, {"distance_Å": 1.0, "screening": 0.00599, "electrons": "48 σ, 56 π, 24 δ, 4 φ", "spin": 0, "S²": 0.0, "highest_filled_level_eV": -3.14, "dipole_D": -1.75, "starts_tried": 9}, {"distance_Å": 1.1, "screening": 0.0042, "electrons": "48 σ, 56 π, 24 δ, 4 φ", "spin": 0, "S²": 0.0, "highest_filled_level_eV": -5.72, "dipole_D": -0.88, "starts_tried": 6}, {"distance_Å": 1.2, "screening": 0.00294, "electrons": "48 σ, 56 π, 24 δ, 4 φ", "spin": 0, "S²": 0.0, "highest_filled_level_eV": -7.0, "dipole_D": -0.16, "starts_tried": 5}, {"distance_Å": 1.3, "screening": 0.00205, "electrons": "48 σ, 56 π, 24 δ, 4 φ", "spin": 0, "S²": 0.0, "highest_filled_level_eV": -6.56, "dipole_D": 0.35, "starts_tried": 5}, {"distance_Å": 1.4, "screening": 0.00143, "electrons": "48 σ, 56 π, 24 δ, 4 φ", "spin": 0, "S²": 0.0, "highest_filled_level_eV": -6.26, "dipole_D": 0.7, "starts_tried": 6}, {"distance_Å": 1.5, "screening": 0.001, "electrons": "48 σ, 56 π, 24 δ, 4 φ", "spin": 0, "S²": 0.0, "highest_filled_level_eV": -6.04, "dipole_D": 0.98, "starts_tried": 7}, {"distance_Å": 1.6, "screening": 0.000691, "electrons": "48 σ, 56 π, 24 δ, 4 φ", "spin": 0, "S²": 0.0, "highest_filled_level_eV": -5.87, "dipole_D": 1.2, "starts_tried": 7}, {"distance_Å": 1.8, "screening": 0.000315, "electrons": "48 σ, 56 π, 24 δ, 4 φ", "spin": 0, "S²": 0.0, "highest_filled_level_eV": -5.6, "dipole_D": 1.58, "starts_tried": 7}, {"distance_Å": 2.0, "screening": 0.000125, "electrons": "48 σ, 56 π, 24 δ, 4 φ", "spin": 0, "S²": 0.0, "highest_filled_level_eV": -5.35, "dipole_D": 1.94, "spin_in_other_methods": {"Hartree–Fock": 2}, "next_configuration_eV": 0.47, "starts_tried": 8}, {"distance_Å": 2.2, "screening": 2.84e-05, "electrons": "49 σ, 55 π, 24 δ, 4 φ", "spin": 2, "S²": 2.01, "highest_filled_level_eV": -5.04, "dipole_D": 1.02, "spin_in_other_methods": {"LDA": 0, "MP2": 0, "CCSD(T)": 0}, "next_configuration_eV": 0.14, "starts_tried": 16}, {"distance_Å": 2.4, "screening": -2.96e-05, "electrons": "49 σ, 55 π, 24 δ, 4 φ", "spin": 2, "S²": 2.01, "highest_filled_level_eV": -4.76, "dipole_D": 1.56, "next_configuration_eV": 0.56, "starts_tried": 17}, {"distance_Å": 2.6, "screening": -5.68e-05, "electrons": "49 σ, 55 π, 24 δ, 4 φ", "spin": 2, "S²": 2.01, "highest_filled_level_eV": -4.5, "dipole_D": 2.19, "next_configuration_eV": 0.13, "starts_tried": 17}]}, "convergence_with_the_basis": [{"distance_Å": 0.6, "r²SCAN_eV": {"double_zeta": 2592.7, "triple_zeta": 2552.3, "quadruple_zeta": 2539.1}, "triple_over_quadruple_in_%": 0.5}, {"distance_Å": 1.0, "r²SCAN_eV": {"double_zeta": 362.7, "triple_zeta": 356.4, "quadruple_zeta": 354.7}, "triple_over_quadruple_in_%": 0.5}, {"distance_Å": 1.6, "r²SCAN_eV": {"double_zeta": 26.2, "triple_zeta": 25.7, "quadruple_zeta": 25.5}, "triple_over_quadruple_in_%": 0.8}, {"distance_Å": 2.0, "r²SCAN_eV": {"double_zeta": 3.844, "triple_zeta": 3.717, "quadruple_zeta": 3.637}, "triple_over_quadruple_in_%": 2.2}], "against_VASP": {"about": "How close VASP's PAW files can come. These are other runs than those above: r²SCAN without spin and with Fermi smearing of 0.3 eV, for the pair and its atoms, so that both codes treat spin and occupations alike. The values are free energies. VASP had its PBE-made files, a cubic box of 11 Å and the stated cutoff. Its error is against PySCF with all electrons, and includes those of its frozen cores, its overlapping spheres, its cutoff and its box, and that of PySCF's basis. The box's reached 3.5% in tests with Cs, at 3 eV. VASP's error is given as a percentage only where the all-electron repulsion is over 3 eV. A null is a run that didn't converge or finish, as VASP's may not where its spheres overlap far.", "values": [{"distance_Å": 1.1, "all_electrons_eV": 226.8, "VASP_eV": {"Sb and Tl at 400 eV": 58.52, "Sb and Tl_d at 400 eV": 88.94, "Sb_sv_GW and Tl_sv_GW at 900 eV": 226.7}, "error_in_%": {"Sb and Tl at 400 eV": -74.2, "Sb and Tl_d at 400 eV": -60.8, "Sb_sv_GW and Tl_sv_GW at 900 eV": 0.0}}, {"distance_Å": 1.2, "all_electrons_eV": 145.2, "VASP_eV": {"Sb and Tl at 400 eV": 47.59, "Sb and Tl_d at 400 eV": 69.68, "Sb_sv_GW and Tl_sv_GW at 900 eV": 144.0}, "error_in_%": {"Sb and Tl at 400 eV": -67.2, "Sb and Tl_d at 400 eV": -52.0, "Sb_sv_GW and Tl_sv_GW at 900 eV": -0.8}}, {"distance_Å": 1.3, "all_electrons_eV": 93.5, "VASP_eV": {"Sb and Tl at 400 eV": 37.88, "Sb and Tl_d at 400 eV": 54.6, "Sb_sv_GW and Tl_sv_GW at 900 eV": 93.3}, "error_in_%": {"Sb and Tl at 400 eV": -59.5, "Sb and Tl_d at 400 eV": -41.6, "Sb_sv_GW and Tl_sv_GW at 900 eV": -0.2}}, {"distance_Å": 1.4, "all_electrons_eV": 60.51, "VASP_eV": {"Sb and Tl at 400 eV": 29.57, "Sb and Tl_d at 400 eV": 41.89, "Sb_sv_GW and Tl_sv_GW at 900 eV": 60.86}, "error_in_%": {"Sb and Tl at 400 eV": -51.1, "Sb and Tl_d at 400 eV": -30.8, "Sb_sv_GW and Tl_sv_GW at 900 eV": 0.6}}, {"distance_Å": 1.5, "all_electrons_eV": 39.18, "VASP_eV": {"Sb and Tl at 400 eV": 22.48, "Sb and Tl_d at 400 eV": 30.96, "Sb_sv_GW and Tl_sv_GW at 900 eV": 39.46}, "error_in_%": {"Sb and Tl at 400 eV": -42.6, "Sb and Tl_d at 400 eV": -21.0, "Sb_sv_GW and Tl_sv_GW at 900 eV": 0.7}}, {"distance_Å": 1.6, "all_electrons_eV": 25.24, "VASP_eV": {"Sb and Tl at 400 eV": 16.45, "Sb and Tl_d at 400 eV": 21.9, "Sb_sv_GW and Tl_sv_GW at 900 eV": 25.32}, "error_in_%": {"Sb and Tl at 400 eV": -34.8, "Sb and Tl_d at 400 eV": -13.2, "Sb_sv_GW and Tl_sv_GW at 900 eV": 0.3}}, {"distance_Å": 1.8, "all_electrons_eV": 9.89, "VASP_eV": {"Sb and Tl at 400 eV": 7.602, "Sb and Tl_d at 400 eV": 9.472, "Sb_sv_GW and Tl_sv_GW at 900 eV": 9.855}, "error_in_%": {"Sb and Tl at 400 eV": -23.1, "Sb and Tl_d at 400 eV": -4.2, "Sb_sv_GW and Tl_sv_GW at 900 eV": -0.4}}, {"distance_Å": 2.0, "all_electrons_eV": 3.037, "VASP_eV": {"Sb and Tl at 400 eV": 2.571, "Sb and Tl_d at 400 eV": 2.982, "Sb_sv_GW and Tl_sv_GW at 900 eV": 2.999}, "error_in_%": {"Sb and Tl at 400 eV": -15.4, "Sb and Tl_d at 400 eV": -1.8, "Sb_sv_GW and Tl_sv_GW at 900 eV": -1.3}}, {"distance_Å": 2.2, "all_electrons_eV": -0.055, "VASP_eV": {"Sb and Tl at 400 eV": -0.025, "Sb and Tl_d at 400 eV": -0.075, "Sb_sv_GW and Tl_sv_GW at 900 eV": -0.077}}, {"distance_Å": 2.4, "all_electrons_eV": -1.436, "VASP_eV": {"Sb and Tl at 400 eV": -1.329, "Sb and Tl_d at 400 eV": -1.447, "Sb_sv_GW and Tl_sv_GW at 900 eV": -1.446}}]}, "run_times": ["a free atom's levels in PySCF, in r²SCAN and then Hartree–Fock, to choose its frozen core, 2 runs (1 atoms): 9 to 17 s each on 16 vCPUs (AMD EPYC).", "all-electron runs of a free atom in PySCF: a search of its configurations in r²SCAN, and then LDA, PBE0, ωB97M-V, Hartree–Fock, MP2 and CCSD(T), 2 runs (1 atoms): 54 to 137 s each on 16 vCPUs (AMD EPYC).", "all-electron runs of the pair at each distance in PySCF: a search of its configurations in r²SCAN, and then LDA, PBE0, ωB97M-V, Hartree–Fock, MP2 and CCSD(T) (2 atoms): 6,355 s on 32 vCPUs (AMD EPYC).", "a search of the pair's configurations, in all-electron Hartree–Fock in PySCF (2 atoms): 2,620 s on 32 vCPUs (Intel Xeon).", "all-electron r²SCAN single points without spin in PySCF, of the pair and its atoms (2 atoms): 457 s on 16 vCPUs (AMD EPYC)."]}